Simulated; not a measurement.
{"title": "On bare monoclinic HfO₂(-111), one Hf atom takes 4 acac", "sort": "removal by an acid", "process": "A model of a step in thermal atomic layer etching. Materials and reagents are varied systematically, so this pair needn't be a known or workable etch.", "surface": "bare monoclinic HfO₂(-111). The reacting atom is one of the top Hf atoms, chosen for its low coordination. It starts with 6 O as neighbours.", "notation": "Each energy is that of its equation's right side less the left, so it's negative where energy is released. What isn't in square brackets is a gas. acac is acetylacetonate.", "series": [{"series": "On oxides, a metal atom takes 4 acac", "what_changes": "the surface", "here": "bare monoclinic HfO₂(-111)"}, {"series": "On bare monoclinic HfO₂(-111), one Hf atom takes 4 of an anionic ligand", "what_changes": "the ligand", "here": "acac"}, {"series": "On bare monoclinic HfO₂(-111), one Hf atom takes one acac after another", "what_changes": "their number", "here": 4}, {"series": "On oxides, a metal atom takes as many acac as its valence", "what_changes": "the surface", "here": "bare monoclinic HfO₂(-111)"}], "method": {"slab": "The slab was cut from the bulk crystal, with 3 trilayers, of which the lowest is held. Its back is bare and relaxed. For this record DFT relaxed all but the 36 held atoms of the slab's 108 (Hf₃₆O₇₂), in a periodic cell of 11.87 by 12.09 Å at 114° (1.31 nm²) that is 27.5 Å high.", "dft": "Plane-wave PAW DFT in our DFT code, with a cutoff of 570 eV (around which the plane waves fade out), the Γ point alone, Gaussian smearing of 0.02 eV and a dipole correction. Each gas is one molecule in a box, at the same cutoff. Structures were converged on r²SCAN+rVV10's own forces, to 0.03 eV/Å unless a doubt says otherwise, by our optimiser, in which a learned potential only chooses the next point. Each energy is then a single point with a search for lower electronic states, magnetic ones included. The values in HSE06-D3(BJ), rev-vdW-DF2, RPBE and ωB97M-V are such single points on r²SCAN+rVV10's structures, and not those methods' own minima or saddles. RPBE has no dispersion term, so can put a state that dispersion binds, as it does a large adsorbed molecule, far too high.", "search": "Each changed surface was searched with the potential PET-MAD-S 1.6, learned from r²SCAN without spin, with D3(BJ) added, in 528 to 720 relaxations from random starts, short hot dynamics, ligands placed anew, hops of anions and hops of protons. Only forms in which every ligand is whole and bonded to the reacting atom, and no other metal atom has moved by over 1.6 Å, were counted. Those counts include a deeper search, from new starts and with more moves of anions, for the surface with 3 acac on its Hf atom and 3 H on its O atoms, the surface with 4 acac on its Hf atom and 4 H on its O atoms and the surface without its Hf atom and with 4 H in its place. For the surface with 4 acac on its Hf atom and 4 H on its O atoms, DFT also relaxed a form that was found from another start, or on the matching slab of Zr. The vacancy was also searched without the limit on moves, which gained 0.1 eV at most. More starts were then made from these states' forms and their relatives' (with other ligands, or more or fewer, on this slab or a like one), and most were first relaxed and ranked with a second learned potential. Such a start led DFT to the given form of [the surface with 3 acac on its Hf atom and 3 H on its O atoms] and [the surface with 4 acac on its Hf atom and 4 H on its O atoms]. This record's counts and times leave out that ranking, and the starts that weren't kept. Molecules' shapes and spins were searched with the learned potential OrbMol-v2. DFT relaxed the lowest one or few of each, and its own lowest is given. A lower form may exist.", "crystal": "The bulk crystal is HfO₂ in the space group P2_1/c, relaxed in r²SCAN+rVV10, with a 4×4×4 mesh of k-points."}, "known_errors": ["This sort missed our check against whether acetylacetone etches oxide powders continuously, a little or not at all, which tests only an order. Over 9 cases, the energy of an atom's whole removal from one flat face in r²SCAN+rVV10 put 7 of 20 like pairs (35%) in the measured order, where the mark was 75% and chance gives 50%. So these energies alone don't tell which oxides an acid etches. No other acid was tested. Split afterwards, 4 of 6 pairs of one valence were right, but only 3 of the other 14. The likely reason is that these energies lack the entropy of the gas that is used up, and so favour a metal that takes more ligands.", "A search with twice the effort and another seed led DFT to a form of one of the changed surfaces over 0.1 eV lower in 11 of 46 repeated cases (by up to 1.33 eV). Those repeats were made without any deeper search. On halides, slabs with 1.5 to 2.1 times the atoms changed 12 cases' energies by 0.076 eV on average (2.1% of their mean size), and by at most 0.22. VASP, on the same structures and where it found the same total moments, changed 26 cases' energies by 0.035 eV on average (1.3% of their mean size), and by at most 0.18. A finer k-mesh changed 24 cases' energies by 0.007 eV on average (0.2% of their mean size), and by at most 0.08.", "With two or more ligands on the atom, one search alone can miss a far lower form. ", "Molecules and crystals passed our check of the changes between like cases, against measured or tabulated enthalpies, which include the vibrations that these energies lack. r²SCAN+rVV10's mean errors, with their shares of the enthalpies' mean size, were 0.17 eV (5%) for 19 sublimations of halides, 0.10 eV (9%) for 13 gaseous dimers and adducts, 0.31 eV (33%) for 9 gas reactions that each exchange two to four F for Cl (half of it from InF₃ alone) and 0.33 eV (35%) for 4 reactions that form gaseous acetylacetonates. In the first two groups its values mostly lie above the enthalpies. On r²SCAN+rVV10's structures the four shares were 4, 8, 50 and 52% in HSE06-D3(BJ); 11, 10, 39 and 46% in rev-vdW-DF2; 43, 42, 41 and 53% in RPBE; 4, 5, 35 and 24% in ωB97M-V.", "Energies are electronic ones, extrapolated to no smearing, with no zero-point, thermal or entropy terms and no spin–orbit coupling. They hold for this slab and coverage, and the slab's size wasn't varied for this case.", "These are differences between minima. No barrier was calculated, nor any decomposition of the ligands, and each gas is the one written molecule, though some would condense or form larger ones."], "doubts": ["Some of these results are doubtful; see the notes after them."], "values": [{"quantity": "energy to take up the last ligand from its acid", "definition": "[the surface with 3 acac on its Hf atom and 3 H on its O atoms] + Hacac → [the surface with 4 acac on its Hf atom and 4 H on its O atoms]", "eV": {"r²SCAN+rVV10": -1.32, "HSE06-D3(BJ)": -1.37, "rev-vdW-DF2": -1.12, "ωB97M-V": -1.42}}, {"quantity": "energy for the atom to leave with its ligands", "definition": "[the surface with 4 acac on its Hf atom and 4 H on its O atoms] → [the surface without its Hf atom and with 4 H in its place] + Hf(acac)₄", "eV": {"r²SCAN+rVV10": 4.48, "HSE06-D3(BJ)": 4.81, "rev-vdW-DF2": 3.64, "RPBE": -0.55, "ωB97M-V": 4.82}, "agreement": "The 4 methods with dispersion agree on the sign, and span 1.18 eV, or 26% of r²SCAN+rVV10's value. RPBE, without dispersion, has the opposite sign to r²SCAN+rVV10."}, {"quantity": "energy of the whole removal from this site", "definition": "[the starting surface] + 4 Hacac → [the surface without its Hf atom and with 4 H in its place] + Hf(acac)₄", "eV": {"r²SCAN+rVV10": -2.53, "HSE06-D3(BJ)": -2.04, "rev-vdW-DF2": -2.09, "RPBE": -0.85, "ωB97M-V": -2.66}, "agreement": "The 4 methods with dispersion agree on the sign, and span 0.62 eV, or 25% of r²SCAN+rVV10's value. RPBE, without dispersion, has the same sign as r²SCAN+rVV10."}, {"quantity": "energy of the whole removal from the bulk crystal", "definition": "[one Hf atom's share of the bulk crystal] + 4 Hacac → Hf(acac)₄ + 2 H₂O", "eV": {"r²SCAN+rVV10": -0.03, "HSE06-D3(BJ)": 0.32, "rev-vdW-DF2": 0.08, "RPBE": 0.47, "ωB97M-V": -0.21}, "agreement": "The 4 methods with dispersion disagree on the sign, and span 0.53 eV."}], "notes": ["In the search for the surface with 3 acac on its Hf atom and 3 H on its O atoms, the learned potential met a form 1.54 eV below the given one, in which a ligand was no longer bonded to the reacting atom, and which DFT didn't calculate. That form was passed over, so the state may be metastable.", "With 3 acac, 1 proton lies under the surface, and no way there was calculated. So that state's energy isn't that of binding on top.", "In the search for the surface with 4 acac on its Hf atom and 4 H on its O atoms, the learned potential met a form 1.01 eV below the given one, in which a ligand was no longer bonded to the reacting atom, and which DFT didn't calculate. That form was passed over, so the state may be metastable.", "With 4 acac, 1 proton lies under the surface, and no way there was calculated. So that state's energy isn't that of binding on top.", "With 4 acac, the Hf atom has moved 4.2 Å from its site, and is already partly removed."], "states": {"about": "All of these are r²SCAN+rVV10's, unless a key names another method. An atom's number is its place in the cell, and a bonded neighbour is any atom within about 1.3 times the sum of the covalent radii. A slab's gap and edges are those of the whole thin slab at its k-points, surface states and underside included, so they aren't the material's own. Where a molecule has no bound empty level, its LUMO is a state of its box. The dipole is the whole cell's, and is positive where its positive end is on top. Numbers differ from state to state. Positions are those of the reacting atom, its ligands and their bonded neighbours, or of the atoms around a vacancy, with the vacuum along +z.", "each": [{"state": "the starting surface", "formula": "Hf₃₆O₇₂", "bonded_neighbours_Å": {"Hf99": "O106 1.97, O75 1.99, O96 2.11, O78 2.24, O102 2.26, O105 2.26"}, "bonds_that_tie_it_to_the_surface_Å": {"Hf99": [1.97, 1.99, 2.11, 2.24, 2.26, 2.26]}, "bader_charges_e": {"Hf99": 2.69}, "gap_eV": {"r²SCAN+rVV10": 4.56, "HSE06-D3(BJ)": 5.67}, "band_edges_from_the_vacuum_eV": {"r²SCAN+rVV10": {"highest_filled": -6.86, "lowest_empty": -2.3}, "HSE06-D3(BJ)": {"highest_filled": -7.54, "lowest_empty": -1.87}}, "dipole_e_Å": 0.0, "positions_Å": "O75 -0.26 2.71 12.28; O78 -3.05 3.57 12.62; O96 0.09 5.15 13.83; Hf99 -1.19 3.47 13.87; O102 -2.40 1.60 14.22; O105 -2.34 5.36 14.33; O106 0.33 2.60 14.77"}, {"state": "the surface with 3 acac on its Hf atom and 3 H on its O atoms", "formula": "Hf₃₆C₁₅H₂₄O₇₈", "other_starts_relaxed_by_dft_lie_higher_by_eV": [0.19, 0.56, 1.34, 1.43, 1.5, 1.52], "bonded_neighbours_Å": {"Hf99": "O106 1.96, O96 1.99, O140 2.13, O112 2.16, O105 2.23, O146 2.32, O126 2.45", "H109": "O102 0.98", "H110": "O108 0.97", "H111": "O75 0.97"}, "bonds_that_tie_it_to_the_surface_Å": {"Hf99": [1.96, 1.99, 2.23]}, "ligands'_bonds_to_metal_atoms_Å": ["acac: O112–Hf99 2.16, O118–Hf89 2.11", "acac: O126–Hf88 2.26, O126–Hf99 2.45, O132–Hf83 2.69, O132–Hf88 2.28", "acac: O140–Hf99 2.13, O146–Hf93 2.46, O146–Hf99 2.32"], "rise_from_its_starting_place_Å": 1.52, "bader_charges_e": {"Hf99": 2.72, "O112": -1.25, "O118": -1.26, "O126": -1.29, "O132": -1.26, "O140": -1.26, "O146": -1.28, "sum over the ligands": -2.24}, "gap_eV": {"r²SCAN+rVV10": 2.77, "HSE06-D3(BJ)": 3.81}, "dipole_e_Å": 1.4}, {"state": "the surface with 4 acac on its Hf atom and 4 H on its O atoms", "formula": "Hf₃₆C₂₀H₃₂O₈₀", "other_starts_relaxed_by_dft_lie_higher_by_eV": [0.34, 0.85, 0.9, 0.9, 1.05, 1.05, 1.24, 1.4], "bonded_neighbours_Å": {"Hf99": "O108 1.98, O105 2.05, O141 2.09, O127 2.10, O119 2.11, O155 2.17", "H109": "O106 0.96", "H110": "O102 0.97", "H111": "O75 0.97", "H112": "O96 0.98"}, "bonds_that_tie_it_to_the_surface_Å": {"Hf99": [1.98, 2.05]}, "ligands'_bonds_to_metal_atoms_Å": ["acac: O113–Hf89 2.21, O119–Hf99 2.11", "acac: O127–Hf99 2.10, O133–Hf98 2.20", "acac: O141–Hf99 2.09, O147–Hf91 2.18", "acac: O155–Hf93 2.63, O155–Hf99 2.17, O161–Hf90 2.16"], "rise_from_its_starting_place_Å": 2.29, "bader_charges_e": {"Hf99": 2.77, "O113": -1.25, "O119": -1.27, "O127": -1.28, "O133": -1.26, "O141": -1.26, "O147": -1.25, "O155": -1.3, "O161": -1.27, "sum over the ligands": -2.96}, "gap_eV": {"r²SCAN+rVV10": 2.88, "HSE06-D3(BJ)": 3.92}, "band_edges_from_the_vacuum_eV": {"r²SCAN+rVV10": {"highest_filled": -4.76, "lowest_empty": -1.88}, "HSE06-D3(BJ)": {"highest_filled": -5.41, "lowest_empty": -1.49}}, "dipole_e_Å": 1.52, "positions_Å": "O75 -0.24 2.70 12.30; Hf89 -4.22 2.09 13.47; Hf90 -3.58 9.35 13.40; Hf91 -7.39 3.24 13.75; Hf93 -1.15 6.96 13.68; O96 0.25 5.33 14.31; Hf98 -6.81 7.15 13.97; Hf99 -3.60 6.01 16.16; O102 -2.25 1.32 14.27; O105 -2.53 5.57 14.47; O106 -11.44 2.63 14.85; O108 -5.00 6.23 14.78; H109 -11.02 2.66 15.71; H110 -1.56 1.90 14.65; H111 -1.06 3.03 12.70; H112 0.03 4.40 14.54; O113 -3.94 2.84 15.53; C114 -3.76 2.15 16.57; C115 -4.58 0.91 16.73; C116 -2.83 2.46 17.59; C117 -2.08 3.62 17.76; C118 -0.98 3.65 18.78; O119 -2.25 4.72 17.14; H120 -4.51 0.24 15.87; H121 -4.32 0.35 17.63; H122 -5.63 1.21 16.77; H123 -2.65 1.67 18.31; H124 -1.18 4.43 19.51; H125 -0.86 2.69 19.29; H126 -0.05 3.91 18.28; O127 -4.27 7.37 17.62; C128 -5.04 7.91 18.48; C129 -4.35 8.40 19.73; C130 -6.41 8.11 18.35; C131 -7.22 7.80 17.23; C132 -8.70 8.00 17.32; O133 -6.76 7.36 16.16; H134 -5.05 8.74 20.49; H135 -3.72 7.61 20.14; H136 -3.69 9.22 19.45; H137 -6.91 8.54 19.21; H138 -9.20 7.07 17.02; H139 -9.04 8.29 18.31; H140 -8.99 8.76 16.59; O141 -4.95 4.79 17.20; C142 -5.60 4.48 18.24; C143 -4.95 4.71 19.58; C144 -6.88 3.91 18.19; C145 -7.55 3.52 17.02; C146 -9.01 3.17 17.11; O147 -7.00 3.43 15.89; H148 -4.24 5.53 19.52; H149 -4.39 3.80 19.83; H150 -5.68 4.89 20.37; H151 -7.40 3.79 19.13; H152 -9.18 2.24 16.58; H153 -9.57 3.96 16.59; H154 -9.36 3.11 18.14; O155 -1.93 7.40 16.15; C156 -1.44 8.38 16.83; C157 -0.04 8.21 17.27; C158 -2.12 9.56 17.10; C159 -3.35 9.92 16.53; C160 -4.15 11.06 17.10; O161 -3.86 9.32 15.54; H162 0.58 8.53 16.42; H163 0.22 8.85 18.11; H164 0.17 7.16 17.49; H165 -1.67 10.24 17.82; H166 -3.61 11.63 17.85; H167 -4.50 11.70 16.28; H168 -5.05 10.62 17.55"}, {"state": "Hacac", "formula": "C₅H₈O₂", "bonded_neighbours_Å": {"H1": "O8 1.03"}, "bader_charges_e": {"H1": 0.65, "O8": -1.2}}, {"state": "the surface without its Hf atom and with 4 H in its place", "formula": "Hf₃₅H₄O₇₂", "other_starts_relaxed_by_dft_lie_higher_by_eV": [0.09, 0.2], "bonded_neighbours_Å": {"H108": "O96 0.98", "H109": "O75 0.97", "H110": "O105 0.96", "H111": "O107 0.96", "O75": "H109 0.97, Hf54 2.10, Hf82 2.17", "O105": "H110 0.96, Hf82 2.00", "O78": "Hf89 2.06, Hf57 2.10, Hf84 2.11", "O96": "H108 0.98, Hf88 2.06, Hf93 2.27", "O104": "Hf93 1.97, Hf84 1.97", "O101": "Hf89 2.02, Hf92 2.03"}, "gap_eV": {"r²SCAN+rVV10": 4.55, "HSE06-D3(BJ)": 5.66}, "dipole_e_Å": 0.05, "positions_Å": "O75 -0.25 2.63 12.32; O78 -3.16 3.58 12.61; O96 0.25 5.31 14.26; O101 -2.56 1.29 14.37; O104 -2.44 5.64 14.39; O105 0.59 2.65 14.92; O107 -5.31 6.28 14.92; H108 0.07 4.40 14.58; H109 -1.04 2.93 12.79; H110 -0.25 2.29 15.24; H111 -5.53 5.53 15.48"}, {"state": "Hf(acac)₄", "formula": "HfC₂₀H₂₈O₈", "other_starts_relaxed_by_dft_lie_higher_by_eV": [0.0], "bonded_neighbours_Å": {"Hf1": "8 O at 2.15 to 2.19"}, "bader_charges_e": {"Hf1": 2.81, "O2": -1.24, "O8": -1.24, "O16": -1.24, "O22": -1.24, "O30": -1.24, "O36": -1.24, "O44": -1.24, "O50": -1.24}, "homo_lumo_gap_eV": {"r²SCAN+rVV10": 3.56, "HSE06-D3(BJ)": 4.37}, "positions_Å": "Hf1 10.89 11.56 10.70; O2 10.85 9.41 10.53; C3 11.74 8.51 10.58; C4 11.23 7.12 10.84; C5 13.10 8.73 10.40; C6 13.60 9.99 10.04; C7 15.05 10.17 9.71; O8 12.89 11.04 9.97; H9 10.46 6.87 10.10; H10 10.74 7.10 11.82; H11 12.02 6.37 10.81; H12 13.78 7.89 10.43; H13 15.14 10.59 8.70; H14 15.61 9.23 9.76; H15 15.49 10.90 10.40; O16 9.60 13.33 10.81; C17 8.40 13.51 11.17; C18 7.79 14.83 10.76; C19 7.65 12.59 11.91; C20 8.23 11.42 12.42; C21 7.43 10.52 13.31; O22 9.42 11.06 12.20; H23 8.41 15.64 11.14; H24 6.77 14.94 11.11; H25 7.81 14.89 9.67; H26 6.64 12.84 12.17; H27 7.35 9.54 12.83; H28 6.43 10.90 13.51; H29 7.96 10.38 14.25; O30 11.94 10.87 12.50; C31 13.03 11.21 13.06; C32 13.56 10.25 14.09; C33 13.72 12.39 12.77; C34 13.19 13.36 11.93; C35 13.90 14.67 11.74; O36 12.10 13.24 11.29; H37 12.80 10.09 14.85; H38 14.48 10.60 14.55; H39 13.73 9.28 13.61; H40 14.64 12.60 13.30; H41 13.21 15.49 11.98; H42 14.17 14.78 10.69; H43 14.79 14.75 12.35; O44 11.18 12.52 8.80; C45 10.40 12.93 7.89; C46 11.00 13.92 6.93; C47 9.08 12.51 7.74; C48 8.53 11.51 8.55; C49 7.15 10.99 8.26; O50 9.13 10.99 9.53; H51 11.30 14.81 7.49; H52 10.31 14.20 6.14; H53 11.91 13.50 6.50; H54 8.50 12.90 6.91; H55 6.69 11.46 7.39; H56 6.52 11.15 9.14; H57 7.21 9.91 8.11"}, {"state": "H₂O", "formula": "H₂O", "bonded_neighbours_Å": {"H1": "O2 0.96"}, "bader_charges_e": {"H1": 0.57, "O2": -1.14}}]}, "notes_on_the_results": {"doubts": ["In the surface with 3 acac on its Hf atom and 3 H on its O atoms the ligands come within 2.2 Å of their periodic images, so its energy is that of a crowded layer.", "In the surface with 4 acac on its Hf atom and 4 H on its O atoms the ligands come within 2.3 Å of their periodic images, so its energy is that of a crowded layer."]}, "run_times": ["r²SCAN+rVV10 relaxation in our DFT code, with the learned potential PET-MAD choosing the steps, 23 runs (108 to 168 atoms): 40 to 350 s each on 16 vCPUs (AMD EPYC, AMD EPYC 9755, Intel Xeon, Intel Xeon 6975P-C).", "r²SCAN+rVV10 single point in our DFT code, with a search for lower electronic states, 23 runs (108 to 168 atoms): 88 to 873 s each on 16 vCPUs (AMD EPYC, AMD EPYC 9755, Intel Xeon, Intel Xeon 6975P-C, Intel Xeon Platinum 8488C).", "search for low forms with the learned potential PET-MAD and D3(BJ), 9 runs (111 to 168 atoms): 1,664 to 5,409 s each on 16 vCPUs (AMD EPYC, Intel Xeon).", "search for low forms with the learned potential PET-MAD and D3(BJ), 3 runs (108 to 138 atoms): 1,807 to 2,810 s each on 32 vCPUs (AMD EPYC).", "rev-vdW-DF2 single point in our DFT code, with a search for lower electronic states, 5 runs (108 to 168 atoms): 42 to 149 s each on 16 vCPUs (AMD EPYC, AMD EPYC 9755).", "RPBE single point in our DFT code, with a search for lower electronic states, 5 runs (108 to 168 atoms): 43 to 151 s each on 16 vCPUs (AMD EPYC, AMD EPYC 9755).", "HSE06-D3(BJ) single point in our DFT code, with a search for lower electronic states, 3 runs (108 to 111 atoms): 19 to 24 s each on one H200.", "ωB97M-V single point in our DFT code, with a search for lower electronic states, 3 runs (108 to 111 atoms): 45 to 53 s each on one H200.", "HSE06-D3(BJ) single point in our DFT code, with a search for lower electronic states, 2 runs (153 to 168 atoms): 23 to 24 s each on one H100.", "ωB97M-V single point in our DFT code, with a search for lower electronic states, 2 runs (153 to 168 atoms): 53 to 55 s each on one H100.", "search for a molecule's low forms with the learned potential OrbMol-v2, 3 runs (3 to 57 atoms): 8 to 456 s each on 8 vCPUs (AMD EPYC).", "r²SCAN+rVV10 relaxation of a molecule in our DFT code, with the learned potential OrbMol-v2 choosing the steps, 4 runs (3 to 57 atoms): 14 to 160 s each on 16 vCPUs (AMD EPYC).", "r²SCAN+rVV10 single point of a molecule in our DFT code, with a search for lower electronic states, 2 runs (3 to 15 atoms): 32 to 48 s each on 8 vCPUs (AMD EPYC).", "rev-vdW-DF2 single point of a molecule in our DFT code, with a search for lower electronic states, 2 runs (3 to 15 atoms): 18 to 30 s each on 8 vCPUs (AMD EPYC).", "RPBE single point of a molecule in our DFT code, with a search for lower electronic states, 2 runs (3 to 15 atoms): 11 to 18 s each on 8 vCPUs (AMD EPYC).", "HSE06-D3(BJ) single point of a molecule in our DFT code, with a search for lower electronic states, 2 runs (15 to 57 atoms): 13 to 16 s each on one H200.", "ωB97M-V single point of a molecule in our DFT code, with a search for lower electronic states, 2 runs (15 to 57 atoms): 21 to 52 s each on one H200.", "r²SCAN+rVV10 single point of a molecule in our DFT code, with a search for lower electronic states, 2 runs (57 atoms): 103 to 133 s each on 16 vCPUs (AMD EPYC).", "rev-vdW-DF2 single point of a molecule in our DFT code, with a search for lower electronic states (57 atoms): 49 s on 16 vCPUs (AMD EPYC).", "RPBE single point of a molecule in our DFT code, with a search for lower electronic states (57 atoms): 44 s on 16 vCPUs (AMD EPYC).", "HSE06-D3(BJ) single point of a molecule in our DFT code, with a search for lower electronic states (3 atoms): 20 s on 8 vCPUs (AMD EPYC).", "ωB97M-V single point of a molecule in our DFT code, with a search for lower electronic states (3 atoms): 66 s on 8 vCPUs (AMD EPYC).", "r²SCAN+rVV10 single point of the bulk crystal in our DFT code, with a search for lower electronic states (12 atoms): 11 s on 16 vCPUs (AMD EPYC).", "rev-vdW-DF2 single point of the bulk crystal in our DFT code, with a search for lower electronic states (12 atoms): 7 s on 16 vCPUs (AMD EPYC).", "RPBE single point of the bulk crystal in our DFT code, with a search for lower electronic states (12 atoms): 6 s on 16 vCPUs (AMD EPYC).", "HSE06-D3(BJ) single point of the bulk crystal in our DFT code, with a search for lower electronic states (12 atoms): 18 s on one H100.", "ωB97M-V single point of the bulk crystal in our DFT code, with a search for lower electronic states (12 atoms): 25 s on one H200."]}